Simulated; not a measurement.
{"formula": "ScNi2Cu4", "space_group": "I4/mmm", "property": "electric field gradients and quadrupole couplings", "method": {"name": "r²SCAN", "program": "our DFT code", "known_error": "In our tests on 74 crystals, 83 quadrupole couplings of various elements lay typically 10% from the measured ones, and within 25% four times in five, though small ones can be far off."}, "notes": ["The gradients are for atoms at rest. Vzz is the tensor's principal value of largest size. A coupling is the size of eQVzz/h, for the isotope's tabulated quadrupole moment Q (Stone, IAEA, INDC(NDS)-0833, 2021).", "The gradient at Ni is less sure than the known error says. In our repeats of gradients over 0.3 × 10²¹ V/m² that passed our other checks, our DFT code's and VASP's sizes differed by over a quarter at 17 of 48 sites of Ni and 12 of 44 of Ir, against 4% of all others."], "caution": "Some of these results are doubtful; see the notes after them.", "structure": {"cell": {"a": 6.1, "c": 4.72}, "sites": [["Sc", "2a", 0, 0, 0], ["Ni", "4d", 0, 0.5, 0.25], ["Cu", "8h", 0.3039, 0.3039, 0]], "relaxed_in": "r²SCAN", "starting_structure": "a calculated one from the Alexandria database"}, "values": {"sites": {"Sc": {"Vzz_1e21_V_per_m2": -0.01}, "Ni": {"Vzz_1e21_V_per_m2": -1.03, "asymmetry": 0.0, "isotope": "61Ni", "quadrupole_coupling_size_MHz": 4.03, "highest_NQR_line_MHz": 2.01}, "Cu": {"Vzz_1e21_V_per_m2": 4.2, "asymmetry": 0.92, "Vzz_axis": "at right angles to c (towards a neighbouring Sc)", "isotope": "63Cu", "quadrupole_coupling_size_MHz": 22.3, "highest_NQR_line_MHz": 12.6}}}, "ground_state": {"method": "r²SCAN", "program": "our DFT code", "energy_above_hull_meV_per_atom": 81, "magnetic_order": "none"}, "notes_on_the_results": {"notes": ["By Löwdin's projections, Cu's d orbitals hold 9.74 electrons, and dxy + dx²−y² − (dxz + dyz)/2 − dz² is 0.00, with z along the axis of Vzz. These counts move charge from anions to cations, so they compare only between sites with like neighbours, and to about 0.03 electron. A positive imbalance makes Vzz more positive, but uneven p orbitals, which aren't counted, often outweigh it.", "At Sc and Ni, a coarser mesh of k-points may change the gradient by up to a quarter, or by 0.04 × 10²¹ V/m² where it is small.", "At Sc the asymmetry comes out as 0.00, and 45Sc's coupling and highest NQR line as 0.055 and 0.012 MHz. Only Vzz is given as a value, and it shows only that the gradient is near zero, since in a metal so small a one may be mostly the k-mesh's noise.", "Where the asymmetry is near 1, Vzz's sign and axis say little."]}, "run_times": {"this_property": ["Our DFT code, r²SCAN single point with electric field gradients (7 atoms, 17×17×17 k-mesh): 15 s on 16 vCPUs (AMD EPYC).", "Our DFT code, r²SCAN single point with electric field gradients (7 atoms, 14×14×14 k-mesh): 41 s on 4 vCPUs (AMD EPYC).", "Our DFT code, r²SCAN single point (7 atoms, 11×11×11 k-mesh): 24 s on 4 vCPUs (AMD EPYC).", "Together these used 8.3 vCPU-minutes."]}}